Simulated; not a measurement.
{"series": "Se replaced by S (1/4 for each (1×1) cell), on bare (0001) faces of the class: layered", "what_changes": "the material, and with it the slab's cell and thickness", "about": "These values are gathered from the members' own records, and the series may have further members that aren't given here. A pair of members is compared in the methods that have both. The methods disagree on it if two put it in opposite orders, each by more than any stated margin, and it's otherwise too close to tell if one is within that margin. Signs are counted likewise. A percentage is null where the mean size is within the margin. Agreement between methods doesn't show that they're right.", "quantities": [{"quantity": "the mean energy of Se(surface) + H₂S(g) → S(surface) + H₂Se(g), in eV", "methods_and_checks": ["r²SCAN+rVV10, on the lowest structures that a search on learned potentials and DFT's relaxations found. A mean or a change counts from the starting surface. RPBE, rev-vdW-DF2 and HSE06 are single points on the r²SCAN+rVV10 structures and lattice, and of those only rev-vdW-DF2 has dispersion. The cell keeps the untreated lattice, so a modified layer can be strained. Energies have no zero-point, thermal or spin–orbit terms, and none is a barrier. These values haven't been checked against measurements."], "members": [{"member": "a monolayer of MoSe₂, at 2.6 per nm²", "note": "The added atoms lie on the surface, and break none of its back bonds.", "r²SCAN+rVV10": 0.15, "RPBE": 0.09, "rev-vdW-DF2": 0.12, "HSE06": 0.18}, {"member": "a monolayer of WSe₂, at 2.7 per nm²", "note": "The added atoms lie on the surface, and break none of its back bonds.", "r²SCAN+rVV10": 0.05, "RPBE": -0.01, "rev-vdW-DF2": 0.02, "HSE06": 0.08}], "agreement": {"margin": 0.03, "all methods": {"on_each_member's_sign": {"agree": 1, "disagree": 0, "too_close_to_tell": 1}, "on_each_pair's_order": {"agree": 1, "disagree": 0}}, "RPBE against r²SCAN+rVV10": {"on_each_member's_sign": {"agree": 1, "disagree": 0, "too_close_to_tell": 1}, "on_each_pair's_order": {"agree": 1, "disagree": 0}, "mean_difference": -0.06, "mean_absolute_difference_as_percent_of_the_mean_size": 60.0, "mean_absolute_difference_in_changes_between_members_as_percent_of_their_mean_size": 0.0}, "rev-vdW-DF2 against r²SCAN+rVV10": {"on_each_member's_sign": {"agree": 1, "disagree": 0, "too_close_to_tell": 1}, "on_each_pair's_order": {"agree": 1, "disagree": 0}, "mean_difference": -0.03, "mean_absolute_difference_as_percent_of_the_mean_size": 30.0, "mean_absolute_difference_in_changes_between_members_as_percent_of_their_mean_size": 0.0}, "HSE06 against r²SCAN+rVV10": {"on_each_member's_sign": {"agree": 2, "disagree": 0}, "on_each_pair's_order": {"agree": 1, "disagree": 0}, "mean_difference": 0.03, "mean_absolute_difference_as_percent_of_the_mean_size": 30.0, "mean_absolute_difference_in_changes_between_members_as_percent_of_their_mean_size": 0.0}}}, {"quantity": "the rise of the vacuum level over the slab's inside, in eV", "methods_and_checks": ["r²SCAN+rVV10, on the lowest structures that a search on learned potentials and DFT's relaxations found. A mean or a change counts from the starting surface. RPBE, rev-vdW-DF2 and HSE06 are single points on the r²SCAN+rVV10 structures and lattice, and of those only rev-vdW-DF2 has dispersion. The cell keeps the untreated lattice, so a modified layer can be strained. Energies have no zero-point, thermal or spin–orbit terms, and none is a barrier. These values haven't been checked against measurements."], "members": [{"member": "a monolayer of MoSe₂, at 2.6 per nm²", "r²SCAN+rVV10": 0.16, "RPBE": 0.16, "rev-vdW-DF2": 0.16, "HSE06": 0.17}, {"member": "a monolayer of WSe₂, at 2.7 per nm²", "r²SCAN+rVV10": 0.15, "RPBE": 0.16, "rev-vdW-DF2": 0.15, "HSE06": 0.16}], "agreement": {"margin": 0.03, "all methods": {"on_each_member's_sign": {"agree": 2, "disagree": 0}, "on_each_pair's_order": {"agree": 0, "disagree": 0, "too_close_to_tell": 1}}, "RPBE against r²SCAN+rVV10": {"on_each_member's_sign": {"agree": 2, "disagree": 0}, "on_each_pair's_order": {"agree": 0, "disagree": 0, "too_close_to_tell": 1}, "mean_difference": 0.005, "mean_absolute_difference_as_percent_of_the_mean_size": 3.2, "mean_absolute_difference_in_changes_between_members_as_percent_of_their_mean_size": null}, "rev-vdW-DF2 against r²SCAN+rVV10": {"on_each_member's_sign": {"agree": 2, "disagree": 0}, "on_each_pair's_order": {"agree": 0, "disagree": 0, "too_close_to_tell": 1}, "mean_difference": 0.0, "mean_absolute_difference_as_percent_of_the_mean_size": 0.0, "mean_absolute_difference_in_changes_between_members_as_percent_of_their_mean_size": null}, "HSE06 against r²SCAN+rVV10": {"on_each_member's_sign": {"agree": 2, "disagree": 0}, "on_each_pair's_order": {"agree": 0, "disagree": 0, "too_close_to_tell": 1}, "mean_difference": 0.01, "mean_absolute_difference_as_percent_of_the_mean_size": 6.5, "mean_absolute_difference_in_changes_between_members_as_percent_of_their_mean_size": null}}}]}